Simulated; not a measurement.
{"material": "amorphous SiO₂/largely crystalline HfO₂ with an oxide layer of 50% B and 50% Ca, at 10.9×10¹⁴ cations/cm²", "family": "thinner and thicker dipole layers between amorphous silica and largely crystalline hafnia", "design": {"dopant": "B", "codopant": "Ca", "share": 50, "cations": 12}, "added_cations_1e14_per_cm2": {"B": 5.44, "Ca": 5.44}, "method": "Learned potentials made this structure. NEP89 quenched the two films, and PET-MAD relaxed them, and then, with every mass set to 25 u, melted the middle of the stack at 5000 K, held it at 3200 K for 4.5 ps, cooled it to 1400 K in 9 ps and then to 100 K, and relaxed it. r²SCAN at 500 eV (PAW, Γ point, dipole correction) then relaxed it for up to 12 steps, towards 0.12 eV/Å. Atoms tagged 0 stayed where the potentials put them, and those tagged 2 moved as one body. The undoped stacks' and crystalline oxides' values were calculated beforehand in the DFT code, with the same PAW files. A threshold shift is the vacuum step of a blank, which is the same stack with a layer of HfO₂, less this stack's. The blank's layer has as many cations as this one. What HSE06 adds to the blank is taken from a blank with eight. No cell was tested for whether bonds still join the silica to the hafnia.", "check_against_measurements": "At this dose the method failed its check. With La, Al and Y, mean shifts from the blank were 0.37 V off, where predicting no shift gives 0.29, though the three came out in the measured order. From the stack with no layer, which wasn't the check's zero, they were 0.20 V off. The measured values were interpolated or scaled from other doses, and the other elements and quantities are unchecked at this one. No measured shift was compared for B. No measured shift was compared for Ca.", "limits": "There is no silicon channel, gate metal or fixed charge, and the layer was put at the interface by hand. The potentials have no explicit long-range electrostatics. PET-MAD's energies favour large dipoles more than r²SCAN's do, so it probably exaggerates differences between layers. The slab's free faces can set its gap. The melt's height is fixed by an assumed volume for each oxide, which the added thickness mostly repeats.", "note": "This is one small glass. Its step scatters from glass to glass by 0.6 to 1.2 V, depending on the layer, so only the mean of many is a prediction. A state's shares are as the DFT code divides it among the atoms, and another division would give other shares.", "zero_of_the_shifts": "The blank only adds HfO₂ to HfO₂, which should shift nothing, yet its vacuum step lies 0.41 ± 0.05 V from that of the stack with no layer, for an unknown cause. So the zero of these shifts is unsure by about that much, and those from the blank were mostly more negative than the measured ones.", "threshold_shift_of_all_cells_V": {"mean": -0.853, "standard_error": 0.074, "cells": 128, "mean_from_the_stack_with_no_layer": -0.443}, "r2SCAN": {"vacuum_step_hafnia_less_silica_eV": -1.081, "slab_gap_eV": 4.383, "highest_filled_state_shares": {"Si": 0.03, "O": 0.94, "Hf": 0.0, "B": 0.0, "Ca": 0.03}, "lowest_empty_state_shares": {"Si": 0.0, "O": 0.41, "Hf": 0.59, "B": 0.0, "Ca": 0.0}, "threshold_shift_V": -1.501, "largest_force_left_eV_per_angstrom": 0.073, "dopants": {"B": {"effective_coordination_number": 2.93, "oxygen_bond_angstrom": 1.37, "share_of_its_oxygens_on_Si": 0.13, "share_of_its_oxygens_on_Hf": 0.53}, "Ca": {"effective_coordination_number": 4.52, "oxygen_bond_angstrom": 2.318, "share_of_its_oxygens_on_Si": 0.43, "share_of_its_oxygens_on_Hf": 0.39}}, "Si_O_Si_bridges": 44, "oxygens_on_one_Si": 8, "O_O_bonds": 0}, "structure_from_the_learned_potentials": {"cell_angstrom": [10.5, 10.5, 30.0], "elements": "Si O O O O O Si O O O O O Si Si O Si O O O Si O O O Si O Si Si Si O O Si Si O Si Si Si O O O Si Si O Si O O Si O O O O O Si O Si O O O O Si O Si O Si O O O O O O O O O O O O O O O Hf Hf O O O O O Hf Hf Hf Hf O O O O O O O Hf O Hf Hf O Hf O Hf Hf O O O O O Hf O O O O O O Hf O O O Hf O O Hf Hf O Hf O O Hf O Hf Hf O Hf O O O O O O Hf Hf B Ca O O O O B Ca Ca O Ca B O O B O Ca O O B Ca O O O O B O", "tags": "110111110011111110000100100001110110001000001000001010101010001011100111111222121221212111212211212222212221112112122112121111122212212211122211111111111111111111111111111", "positions_angstrom": [[9.944, 1.828, 11.884], [8.258, 6.872, 11.808], [5.498, 1.942, 7.939], [5.445, 8.209, 12.13], [8.364, 1.713, 12.033], [3.742, 7.594, 10.143], [2.515, 6.728, 9.601], [1.293, 7.015, 18.939], [8.62, 5.064, 6.839], [3.021, 6.167, 8.146], [3.555, 1.483, 12.616], [7.892, 4.176, 11.62], [4.879, 8.648, 10.623], [7.214, 2.845, 12.349], [2.024, 4.698, 13.369], [9.446, 7.051, 12.886], [6.009, 5.86, 11.2], [2.45, 4.68, 5.936], [6.457, 4.384, 8.168], [3.416, 8.642, 6.4], [3.221, 0.674, 7.579], [8.136, 5.79, 9.453], [1.993, 8.897, 7.196], [6.089, 3.212, 7.117], [0.006, 10.043, 14.872], [8.752, 9.887, 7.461], [2.376, 6.126, 6.631], [6.188, 8.374, 7.951], [5.011, 3.895, 6.113], [3.702, 1.82, 10.049], [2.956, 5.086, 12.091], [4.316, 2.344, 11.533], [9.232, 0.253, 6.162], [7.619, 5.629, 10.983], [0.381, 4.461, 13.436], [0.744, 7.982, 7.723], [3.233, 3.182, 7.932], [9.786, 8.64, 7.634], [1.155, 7.598, 9.267], [7.53, 5.58, 7.955], [8.826, 3.444, 6.74], [0.48, 1.343, 7.779], [0.002, 1.269, 6.22], [3.533, 9.895, 5.37], [2.182, 5.674, 10.785], [3.462, 3.5, 6.332], [7.404, 2.807, 6.269], [4.726, 8.61, 7.334], [8.807, 0.345, 8.781], [3.287, 2.171, 5.426], [3.924, 6.192, 12.82], [3.953, 1.818, 8.481], [0.169, 0.486, 12.373], [2.821, 0.724, 5.973], [3.86, 3.894, 11.576], [9.991, 2.781, 5.813], [5.924, 2.335, 11.474], [9.069, 2.975, 8.282], [5.464, 6.634, 12.512], [6.768, 6.92, 7.533], [9.789, 1.638, 8.84], [0.836, 6.633, 6.793], [0.489, 9.701, 13.415], [7.237, 9.408, 7.287], [4.209, 10.014, 10.943], [10.432, 1.844, 10.298], [0.094, 3.122, 12.569], [3.229, 7.18, 5.719], [1.272, 0.677, 5.459], [10.133, 8.474, 12.704], [2.515, 2.621, 17.103], [6.101, 8.578, 9.549], [1.02, 5.381, 20.876], [9.031, 8.773, 20.929], [9.165, 3.796, 18.936], [10.106, 5.344, 24.581], [2.049, 5.349, 24.62], [7.617, 3.601, 22.812], [2.503, 1.934, 19.162], [0.901, 0.094, 24.201], [5.227, 5.048, 15.511], [10.144, 3.593, 22.624], [2.05, 8.843, 24.62], [9.34, 0.066, 18.966], [4.851, 5.355, 24.562], [0.086, 0.098, 20.511], [3.482, 8.848, 23.086], [10.4, 3.599, 20.56], [2.483, 5.434, 19.392], [6.308, 8.917, 20.779], [4.852, 1.855, 24.564], [1.066, 8.817, 20.655], [10.143, 7.095, 22.624], [4.892, 7.1, 22.603], [6.289, 1.891, 20.64], [9.03, 1.911, 20.885], [8.734, 5.351, 23.108], [2.548, 5.034, 17.142], [8.734, 1.851, 23.108], [0.902, 7.096, 24.202], [7.619, 7.103, 22.812], [6.142, 0.103, 24.196], [4.851, 8.852, 24.56], [2.577, 8.64, 19.106], [0.903, 3.595, 24.203], [2.363, 0.095, 22.802], [4.891, 3.598, 22.607], [4.029, 8.38, 15.095], [8.968, 5.379, 20.995], [3.736, 1.895, 20.848], [6.144, 3.602, 24.195], [8.176, 1.882, 17.127], [9.426, 6.258, 16.677], [7.291, 5.353, 24.625], [6.611, 3.668, 18.833], [2.366, 3.598, 22.805], [10.106, 8.851, 24.58], [7.8, 8.915, 19.334], [3.825, 3.817, 18.71], [2.053, 1.844, 24.62], [8.545, 8.455, 17.314], [6.144, 7.103, 24.192], [6.239, 5.3, 20.795], [6.732, 7.1, 19.058], [5.214, 7.175, 20.524], [7.703, 5.31, 19.425], [1.056, 1.86, 20.695], [3.483, 1.848, 23.088], [7.294, 1.854, 24.63], [7.616, 0.104, 22.814], [5.156, 3.562, 20.429], [7.291, 8.854, 24.626], [3.482, 5.35, 23.088], [5.199, 0.13, 20.39], [2.363, 7.098, 22.801], [8.734, 8.854, 23.106], [4.475, 9.511, 18.676], [1.301, 3.682, 19.063], [3.745, 8.867, 20.939], [4.89, 0.101, 22.607], [10.111, 1.845, 24.576], [10.142, 0.091, 22.621], [10.477, 7.101, 20.56], [7.86, 1.901, 19.109], [3.029, 3.799, 17.479], [0.188, 4.091, 17.03], [10.388, 5.773, 12.619], [1.75, 0.096, 18.965], [6.897, 2.986, 13.885], [6.811, 0.108, 18.975], [3.592, 9.014, 16.195], [4.153, 9.924, 13.416], [9.351, 10.497, 16.599], [2.662, 8.496, 17.037], [6.662, 3.143, 16.022], [8.704, 6.14, 15.459], [8.964, 6.962, 14.441], [3.732, 5.204, 20.978], [4.376, 0.058, 17.788], [10.344, 4.418, 14.92], [3.316, 6.262, 15.312], [2.034, 9.465, 13.044], [4.153, 10.322, 16.465], [9.104, 7.263, 17.561], [2.166, 0.279, 11.147], [7.54, 5.406, 15.622], [3.852, 6.944, 19.095], [6.318, 6.42, 13.852], [9.212, 6.891, 18.906], [6.292, 5.621, 14.97], [4.431, 1.25, 18.452]]}, "structure_after_r2SCAN": {"cell_angstrom": [10.5, 10.5, 30.0], "elements": "Si O O O O O Si O O O O O Si Si O Si O O O Si O O O Si O Si Si Si O O Si Si O Si Si Si O O O Si Si O Si O O Si O O O O O Si O Si O O O O Si O Si O Si O O O O O O O O O O O O O O O Hf Hf O O O O O Hf Hf Hf Hf O O O O O O O Hf O Hf Hf O Hf O Hf Hf O O O O O Hf O O O O O O Hf O O O Hf O O Hf Hf O Hf O O Hf O Hf Hf O Hf O O O O O O Hf Hf B Ca O O O O B Ca Ca O Ca B O O B O Ca O O B Ca O O O O B O", "tags": "110111110011111110000100100001110110001000001000001010101010001011100111111222121221212111212211212222212221112112122112121111122212212211122211111111111111111111111111111", "positions_angstrom": [[9.99, 1.705, 11.876], [8.332, 6.789, 11.795], [5.498, 1.942, 7.939], [5.494, 8.166, 12.112], [8.412, 1.637, 12.068], [3.74, 7.632, 10.138], [2.532, 6.736, 9.598], [1.512, 6.852, 18.776], [8.62, 5.064, 6.839], [3.021, 6.167, 8.146], [3.582, 1.479, 12.601], [7.924, 4.096, 11.565], [4.92, 8.635, 10.624], [7.254, 2.78, 12.318], [2.109, 4.603, 13.313], [9.546, 6.907, 12.847], [6.056, 5.827, 11.181], [2.45, 4.68, 5.936], [6.457, 4.384, 8.168], [3.416, 8.642, 6.4], [3.221, 0.674, 7.579], [8.166, 5.763, 9.437], [1.993, 8.897, 7.196], [6.089, 3.212, 7.117], [0.225, 9.9, 14.811], [8.752, 9.887, 7.461], [2.376, 6.126, 6.631], [6.188, 8.374, 7.951], [5.011, 3.895, 6.113], [3.718, 1.807, 10.046], [3.031, 5.045, 12.051], [4.368, 2.314, 11.517], [9.232, 0.253, 6.162], [7.658, 5.57, 10.965], [0.48, 4.32, 13.38], [0.744, 7.982, 7.723], [3.233, 3.182, 7.932], [9.786, 8.64, 7.634], [1.163, 7.593, 9.267], [7.53, 5.58, 7.955], [8.826, 3.444, 6.74], [0.48, 1.343, 7.779], [0.002, 1.269, 6.22], [3.533, 9.895, 5.37], [2.244, 5.646, 10.761], [3.462, 3.5, 6.332], [7.404, 2.807, 6.269], [4.726, 8.61, 7.334], [8.807, 0.345, 8.781], [3.287, 2.171, 5.426], [3.975, 6.153, 12.796], [3.953, 1.818, 8.481], [0.194, 0.328, 12.302], [2.821, 0.724, 5.973], [3.969, 3.878, 11.535], [9.991, 2.781, 5.813], [5.976, 2.247, 11.439], [9.069, 2.975, 8.282], [5.517, 6.595, 12.503], [6.768, 6.92, 7.533], [9.789, 1.638, 8.84], [0.836, 6.633, 6.793], [0.623, 9.562, 13.329], [7.237, 9.408, 7.287], [4.317, 10.034, 10.942], [10.443, 1.799, 10.291], [0.217, 2.956, 12.556], [3.229, 7.18, 5.719], [1.272, 0.677, 5.459], [10.29, 8.3, 12.678], [2.676, 2.441, 16.946], [6.131, 8.549, 9.548], [1.247, 5.212, 20.714], [9.266, 8.623, 20.773], [9.376, 3.602, 18.787], [10.34, 5.165, 24.417], [2.283, 5.171, 24.456], [7.852, 3.423, 22.648], [2.715, 1.75, 19.007], [1.135, -0.084, 24.037], [5.305, 4.952, 15.478], [10.378, 3.415, 22.46], [2.285, 8.665, 24.456], [9.543, -0.089, 18.798], [5.085, 5.177, 24.398], [0.303, -0.08, 20.348], [3.716, 8.67, 22.922], [10.616, 3.42, 20.409], [2.691, 5.26, 19.228], [6.532, 8.742, 20.617], [5.087, 1.676, 24.4], [1.301, 8.646, 20.508], [10.377, 6.917, 22.46], [5.126, 6.922, 22.44], [6.514, 1.724, 20.468], [9.257, 1.726, 20.731], [8.968, 5.173, 22.944], [2.682, 4.849, 17.005], [8.968, 1.673, 22.944], [1.136, 6.918, 24.039], [7.854, 6.925, 22.649], [6.376, -0.075, 24.032], [5.085, 8.674, 24.396], [2.796, 8.471, 18.952], [1.137, 3.417, 24.039], [2.597, -0.083, 22.638], [5.125, 3.42, 22.444], [4.229, 8.264, 14.902], [9.194, 5.197, 20.83], [3.961, 1.718, 20.678], [6.378, 3.424, 24.031], [8.323, 1.737, 16.975], [9.535, 6.036, 16.598], [7.525, 5.175, 24.461], [6.808, 3.506, 18.653], [2.6, 3.42, 22.642], [10.341, 8.673, 24.416], [8.019, 8.748, 19.189], [4.03, 3.645, 18.518], [2.287, 1.666, 24.456], [8.735, 8.28, 17.162], [6.378, 6.925, 24.028], [6.473, 5.117, 20.633], [6.95, 6.925, 18.906], [5.439, 6.993, 20.357], [7.922, 5.136, 19.264], [1.281, 1.672, 20.546], [3.717, 1.67, 22.924], [7.528, 1.676, 24.466], [7.85, -0.074, 22.65], [5.372, 3.395, 20.253], [7.525, 8.676, 24.462], [3.716, 5.172, 22.924], [5.425, -0.048, 20.231], [2.597, 6.92, 22.637], [8.968, 8.676, 22.943], [4.679, 9.356, 18.507], [1.518, 3.492, 18.932], [3.977, 8.695, 20.768], [5.124, -0.077, 22.443], [10.345, 1.667, 24.413], [10.376, -0.087, 22.457], [10.71, 6.934, 20.407], [8.068, 1.72, 18.962], [3.199, 3.618, 17.313], [0.368, 3.804, 16.902], [10.436, 5.599, 12.546], [1.962, -0.085, 18.798], [6.904, 2.943, 13.843], [7.018, -0.072, 18.806], [3.809, 8.859, 16.025], [4.252, 9.939, 13.369], [9.441, 10.339, 16.439], [2.905, 8.282, 16.864], [6.721, 3.038, 16.018], [8.796, 5.964, 15.393], [9.069, 6.812, 14.398], [3.962, 5.014, 20.802], [4.583, -0.094, 17.621], [10.434, 4.26, 14.854], [3.412, 6.206, 15.292], [2.16, 9.387, 12.906], [4.338, 10.171, 16.302], [9.282, 7.09, 17.439], [2.236, 0.252, 11.104], [7.626, 5.25, 15.54], [4.068, 6.771, 18.943], [6.39, 6.33, 13.818], [9.423, 6.763, 18.786], [6.368, 5.504, 14.916], [4.658, 1.101, 18.272]]}, "run_times": ["melt and quench of 2 cells with the learned potential PET-MAD, 64 runs (171 atoms): 2,069 to 6,524 s each on 4 vCPUs (AMD EPYC, Intel Xeon).", "r²SCAN relaxation, 128 runs (171 atoms): 123 to 849 s each on 16 vCPUs (AMD EPYC, Intel Xeon).", "HSE06 single point, 4 runs (171 atoms): 473 to 707 s each on 16 vCPUs (AMD EPYC)."]}